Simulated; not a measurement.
{"formula": "Y10RuZn3", "space_group": "P6_3/mmc", "property": "Mössbauer parameters", "of": {"nucleus": "99Ru"}, "method": {"name": "r²SCAN", "program": "dft", "known_error": "In our tests its isomer shifts missed 11 measured ones by 0.06 mm/s on average, of a range of 1.9."}, "notes": ["The parameters are for atoms at rest. Velocities are for the γ ray of 89.4 keV. The coupling is eQVzz, for the excited level's tabulated quadrupole moment Q of +231 mb (Stone, IAEA, INDC(NDS)-0833, 2021).", "The hyperfine field rests on the calculated magnetic order, leaves out its orbital and dipolar parts, which can be as large, and isn't given as a value. In our tests on two oxides, with parallel spins, it was 0.9 and 2.9 times the measured one.", "The isomer shift is against Ru metal, from the density at the nucleus by a straight line that is fitted to the measured shifts of 11 sites. Four of those are complex ions, which we calculated in salts of our own choice. We haven't compared this nucleus's calculated couplings with measured ones.", "The gradients are those of the magnetic state, whose order, uneven filling of the orbitals or slight distortion can give a site a gradient or an asymmetry that the structure's symmetry forbids."], "caution": "The crystal's structure or ground state is in some doubt; see the notes after the results.", "structure": {"cell": {"a": 9.533, "c": 9.546}, "sites": [["Y", "2a", 0, 0, 0], ["Y", "6h", 0.542, 0.084, 0.25], ["Y", "12k", 0.2077, 0.4154, 0.0608], ["Ru", "2c", "1/3", "2/3", 0.25], ["Zn", "6h", 0.8845, 0.769, 0.25]], "relaxed_in": "r²SCAN", "starting_structure": "a guess, made by putting other elements into another crystal's structure, and relaxing or resizing it with learned potentials"}, "values": {"sites": {"Ru": {"isomer_shift_mm_per_s": 0.37, "quadrupole_coupling_mm_per_s": 0.77, "Vzz_1e21_V_per_m2": 9.92, "asymmetry": 0, "Vzz_axis": "along c", "contact_hyperfine_field_T": null}}}, "ground_state": {"method": "r²SCAN", "program": "dft", "energy_above_hull_meV_per_atom": 14, "magnetic_order": "ferromagnetic", "kind_of_order_is_decided_in_this_method": false}, "notes_on_the_results": {"notes": ["At Ru the calculation gives a contact hyperfine field of −5.5 T, counted as positive along the crystal's net spin moment.", "By Löwdin's projections, Ru's d orbitals hold 7.64 electrons, and dxy + dx²−y² − (dxz + dyz)/2 − dz² is −0.04, with z along the axis of Vzz. These counts move charge from anions to cations, so they compare only between sites with like neighbours, and to about 0.03 electron. A positive imbalance makes Vzz more positive, but uneven p orbitals, which aren't counted, often outweigh it.", "The remaining notes are on the crystal's structure and ground state.", "The magnetic order is undecided, since the lowest states are too close to rank with confidence. DFT often gives a metal weak moments that the real one lacks, so this one's may not be real."]}, "run_times": {"this_property": ["r²SCAN single point with electric field gradients, 2 runs (28 atoms, spin-polarised): 39 s (5×5×5 k-mesh) and 75 s (6×6×6 k-mesh) on 16 vCPUs (AMD EPYC).", "r²SCAN single point (28 atoms, 162 k-points, spin-polarised): 75 s on 16 vCPUs (AMD EPYC).", "Together these used 50 vCPU-minutes."]}}